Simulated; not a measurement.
{"formula": "NiMn2Te4", "space_group": "C2/m", "property": "magnetic ground state among collinear orders", "method": {"name": "r²SCAN", "program": "dft", "known_error": "On metals of V to Ni other than oxides and halides in our tests, it told rightly whether a magnet has a net moment or is an antiferromagnet in 82 of 96, made strong magnets' net moments 14% too large on average, and gave moments to 13 of 22 that have no magnetic order. Its competing phases and elements may have used any of our builds. Put on one zero, their energies agreed within 0.13 meV per atom in nine of ten, but about one magnetic run in fifty ended in another state."}, "notes": ["The moments are spins alone, and a site's is that within a sphere whose radius is about 0.4 of its atom's shortest bond.", "A label such as Te1 counts that element's sites, in the structure's order.", "The values with spin–orbit coupling rest on a further run, with no atom moved and the spins started along c. All the others leave it out.", "The polarisation is averaged over about 0.1 eV.", "Moments that are too large can reverse the polarisation's sign, as they do in iron.", "In our tests r²SCAN made most magnetic metals' net moments too large, a few by over half. A weak moment can be several times too large, and even a large one may not be real."], "caution": "Some of these results are doubtful; see the notes after them.", "values": {"magnetic_order": "ferrimagnetic", "kind_of_order_is_decided_in_this_method": true, "net_moment_μB_per_formula_unit": 6.27, "magnetisation_T": 0.44, "site_moments_μB": {"Ni": -0.98, "Mn": 3.99, "Te1": -0.19, "Te2": -0.14}, "spin_polarisation_at_fermi_level_percent": 59, "with_spin_orbit": {"sizes_of_spin_moments_μB": {"Ni": 0.96, "Mn": 4.0, "Te": 0.15}, "net_spin_moment_μB_per_formula_unit": 6.41}, "without_it_on_the_same_k_points": {"sizes_of_spin_moments_μB": {"Ni": 0.97, "Mn": 3.99, "Te": 0.16}, "net_spin_moment_μB_per_formula_unit": 6.32}, "list_of_orders": [{"order": "parallel spins on Mn with Ni opposed", "energy_meV_per_magnetic_atom": 0}, {"order": "spins opposed in none of the Mn–Mn pairs at 3.81 Å, all at 4.22 Å and none at 6.12 Å", "energy_meV_per_magnetic_atom": 45}, {"order": "spins opposed in half of the Mn–Mn pairs at 3.81 Å, half at 4.22 Å and none at 6.12 Å", "energy_meV_per_magnetic_atom": 78}, {"order": "spins opposed in half of the Mn–Mn pairs at 3.81 Å, half at 4.22 Å and all at 6.12 Å", "energy_meV_per_magnetic_atom": 88}, {"order": "spins opposed in all of the Mn–Mn pairs at 3.81 Å, all at 4.22 Å and all at 6.12 Å", "energy_meV_per_magnetic_atom": 91}]}, "structure": {"cell": {"a": 13.659, "b": 4.008, "c": 6.949, "beta": 119.26}, "sites": [["Ni", "2a", 0, 0, 0], ["Mn", "4i", 0.2565, 0, 0.2731], ["Te", "4i", 0.1123, 0, 0.4481], ["Te", "4i", 0.3739, 0, 0.0321]], "relaxed_in": "r²SCAN", "starting_structure": "a calculated one from the Alexandria database"}, "ground_state": {"method": "r²SCAN", "program": "dft", "energy_above_hull_meV_per_atom": 85}, "notes_on_the_results": {"notes": ["By their coarse meshes of k-points, the list's energies can be several meV off.", "Another structure of this formula, one from Alexandria in space group Fd-3m, lies 17 meV per atom below the crystal.", "Spins are opposed in all of the Mn–Ni pairs at 3.06 Å and in none of the Mn–Mn pairs at 3.81 Å.", "This is the lowest state found from 16 collinear starts. The list's distances and energies, per Ni or Mn atom, are from rougher runs with fewer k-points, on the structure relaxed from parallel spins. With the two compared states relaxed and with the full k-points, the best other state whose large spins aren't parallel lies 40 meV per Ni or Mn atom higher. The list leaves out further states, from +95 up."]}}